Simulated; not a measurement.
{"material": "amorphous SiO₂/largely crystalline HfO₂ with an oxide layer of 75% Al and 25% P", "family": "dipole layers between amorphous silica and largely crystalline hafnia", "design": {"dopant": "Al", "codopant": "P", "share": 25}, "added_cations_1e14_per_cm2": {"Al": 5.44, "P": 1.81}, "method": "Learned potentials made this structure. NEP89 quenched the two films, and PET-MAD relaxed them, and then, with every mass set to 25 u, melted the middle of the stack at 5000 K, held it at 3200 K for 4.5 ps, cooled it to 1400 K in 9 ps and then to 100 K, and relaxed it. r²SCAN at 500 eV (PAW, Γ point, dipole correction) then relaxed it for up to 12 steps, towards 0.12 eV/Å. Atoms tagged 0 stayed where the potentials put them, and those tagged 2 moved as one body. The undoped stacks' and crystalline oxides' values were calculated beforehand in the DFT code, with the same PAW files. A threshold shift is the vacuum step of a blank, which is the same stack with a layer of HfO₂, less this stack's. In trials with P alone, no chain of bonds joined the silica to the hafnia in 3 of 16 cells. The shift of such a cell is that of two separate faces with the oxide between them, and not of a bonded gate stack.", "check_against_measurements": "This method missed its check: for six elements, differences between mean shifts were 0.32 V off, where 0.25 was allowed and predicting no change gives 0.44. That supports a large change's direction, and not its size. The other quantities are unchecked. Measured with Al alone, in other stacks: +40 mV for each 10¹⁴/cm² (Suarez-Segovia et al., IEEE Electron Device Letters), and +0.12 V for 0.56 nm of its oxide (Zheng et al., IEEE Transactions on Electron Devices, 2022). No measured shift was compared for P.", "limits": "There is no silicon channel, gate metal or fixed charge, and the layer was put at the interface by hand. The potentials have no explicit long-range electrostatics. PET-MAD's energies favour large dipoles more than r²SCAN's do, so it probably exaggerates differences between layers. The slab's free faces can set its gap. The melt's height is fixed by an assumed volume for each oxide, which the added thickness mostly repeats.", "note": "This is one small glass. Its step scatters from glass to glass by 0.6 to 1.2 V, depending on the layer, so only the mean of many is a prediction. A state's shares are as the DFT code divides it among the atoms, and another division would give other shares.", "zero_of_the_shifts": "The blank only adds HfO₂ to HfO₂, which should shift nothing, yet its vacuum step lies 0.26 ± 0.05 V from that of the stack with no layer, for an unknown cause. So the zero of these shifts is unsure by about that much, and those from the blank were mostly more negative than the measured ones.", "threshold_shift_of_all_cells_V": {"mean": 0.041, "standard_error": 0.094, "cells": 127, "mean_from_the_stack_with_no_layer": 0.302}, "r2SCAN": {"vacuum_step_hafnia_less_silica_eV": -1.25, "slab_gap_eV": 4.54, "highest_filled_state_shares": {"O": 0.95, "Si": 0.0, "Hf": 0.04, "Al": 0.0, "P": 0.0}, "lowest_empty_state_shares": {"O": 0.4, "Si": 0.0, "Hf": 0.6, "Al": 0.0, "P": 0.0}, "threshold_shift_V": -0.178, "largest_force_left_eV_per_angstrom": 0.102, "dopants": {"Al": {"effective_coordination_number": 3.93, "oxygen_bond_angstrom": 1.765, "share_of_its_oxygens_on_Si": 0.35, "share_of_its_oxygens_on_Hf": 0.24}, "P": {"effective_coordination_number": 3.99, "oxygen_bond_angstrom": 1.536, "share_of_its_oxygens_on_Si": 0.0, "share_of_its_oxygens_on_Hf": 0.5}}, "Si_O_Si_bridges": 43, "oxygens_on_one_Si": 10, "O_O_bonds": 0}, "structure_from_the_learned_potentials": {"cell_angstrom": [10.5, 10.5, 29.0], "elements": "O Si Si Si O O O Si O O O Si Si O Si O Si Si Si O Si O O Si O O O Si Si O O O O O Si O O Si O O Si O O O O Si O O Si O O O O Si O Si O O O Si Si O O Si O O O O O O O O O O O O O O O Hf O O O Hf O O O Hf O O Hf O Hf O O O O Hf O O O Hf O O Hf O O Hf Hf Hf O O O Hf O Hf O O O O O Hf Hf Hf Hf O O O Hf Hf O O Hf O O O Hf Hf Hf O Hf O O O Al O O O Al O O O O O P O O Al Al Al O O O O P Al", "tags": "0011110000011011100100011010011000111010011111001101010011111000110111101221211111121212122121112112222112212112212122121212211112221222112122211111111111111111111111", "positions_angstrom": [[3.377, 3.662, 5.897], [4.443, 4.417, 6.881], [7.19, 6.663, 9.082], [10.461, 3.641, 13.058], [7.553, 9.783, 11.371], [1.5, 7.413, 12.704], [4.053, 10.207, 8.346], [3.452, 9.07, 7.343], [10.32, 10.194, 5.711], [0.429, 7.787, 6.994], [9.6, 4.135, 7.209], [4.354, 0.694, 12.047], [4.85, 0.427, 9.493], [0.727, 4.237, 5.254], [6.876, 3.042, 16.683], [9.337, 4.194, 12.022], [0.93, 8.31, 11.394], [1.226, 7.245, 8.343], [0.24, 4.218, 8.327], [10.358, 6.525, 15.104], [5.361, 7.169, 6.826], [0.87, 9.965, 8.166], [9.397, 2.346, 5.22], [8.717, 9.046, 10.499], [0.874, 1.24, 9.979], [4.699, 8.564, 6.439], [8.456, 1.76, 11.094], [9.644, 3.925, 5.622], [10.428, 0.563, 8.841], [1.918, 9.536, 11.731], [9.219, 10.214, 9.476], [4.219, 6.012, 6.758], [7.773, 5.666, 7.853], [6.551, 6.678, 5.834], [1.69, 2.096, 11.093], [4.206, 1.88, 9.631], [9.954, 3.628, 9.631], [0.819, 9.331, 6.666], [4.698, 4.233, 10.872], [2.749, 7.837, 8.181], [1.814, 3.294, 6.1], [8.27, 7.778, 9.571], [3.028, 1.593, 11.869], [4.022, 10.4, 13.41], [7.31, 3.784, 10.335], [5.473, 4.18, 14.155], [6.019, 4.172, 6.489], [0.948, 5.666, 8.439], [7.114, 0.815, 11.025], [6.456, 0.696, 9.511], [9.992, 1.498, 7.588], [9.844, 8.622, 11.584], [1.41, 1.772, 5.69], [3.796, 3.409, 9.835], [2.364, 9.515, 6.215], [7.235, 5.285, 6.344], [6.25, 3.184, 15.21], [2.252, 3.449, 10.342], [0.934, 7.684, 9.899], [8.799, 3.329, 10.749], [6.223, 4.656, 11.174], [4.112, 3.984, 8.406], [5.928, 7.349, 8.354], [10.37, 1.303, 6.006], [6.337, 4.402, 12.771], [0.652, 2.4, 12.287], [1.483, 3.366, 7.698], [5.896, 1.326, 12.053], [4.485, 10.109, 10.848], [6.582, 6.098, 10.5], [3.97, 3.575, 14.004], [8.346, 4.826, 5.227], [8.514, 4.016, 19.688], [3.366, 5.351, 21.962], [10.365, 0.1, 21.959], [8.617, 1.575, 20.105], [6.865, 7.878, 21.772], [5.18, 1.478, 20.089], [1.667, 3.796, 16.161], [3.224, 8.019, 19.609], [4.841, 6.711, 20.114], [1.57, 1.509, 20.182], [1.406, 9.496, 14.577], [10.366, 3.877, 23.348], [1.418, 9.278, 19.811], [8.614, 2.583, 23.719], [5.236, 9.293, 19.702], [1.615, 1.214, 22.242], [1.697, 3.952, 19.56], [5.115, 7.836, 23.728], [3.366, 3.876, 23.345], [9.941, 7.108, 17.818], [5.117, 1.213, 22.242], [3.225, 6.62, 18.051], [1.542, 6.732, 20.024], [0.218, 0.994, 15.386], [3.364, 2.625, 21.759], [10.318, 2.781, 16.276], [3.344, 1.505, 18.235], [1.619, 5.024, 23.779], [3.365, 0.098, 21.956], [8.615, 6.469, 22.259], [1.615, 2.583, 23.713], [5.312, 4.058, 19.805], [1.848, 5.064, 17.916], [8.616, 10.28, 23.776], [10.366, 5.353, 21.966], [6.956, 8.344, 19.715], [10.364, 9.133, 23.355], [1.735, 0.288, 18.518], [6.372, 8.892, 15.03], [5.116, 2.582, 23.714], [10.358, 2.628, 21.761], [8.558, 5.552, 18.421], [5.116, 5.022, 23.778], [10.311, 8.041, 19.676], [10.356, 7.88, 21.773], [8.613, 7.837, 23.734], [0.263, 1.705, 18.022], [6.864, 2.626, 21.76], [6.702, 9.168, 17.551], [8.615, 1.216, 22.245], [6.918, 2.678, 19.688], [5.118, 6.465, 22.256], [6.867, 3.875, 23.347], [8.705, 9.215, 19.629], [3.308, 9.473, 18.189], [0.878, 9.693, 17.017], [4.968, 0.191, 18.121], [3.366, 9.132, 23.351], [6.868, 5.352, 21.964], [1.617, 10.278, 23.773], [10.317, 2.821, 19.634], [5.114, 10.278, 23.774], [1.613, 7.837, 23.726], [8.617, 5.024, 23.78], [5.097, 5.608, 18.452], [3.539, 2.905, 19.642], [6.866, 9.131, 23.354], [10.28, 4.365, 17.875], [1.616, 6.466, 22.256], [6.866, 0.098, 21.959], [3.363, 7.876, 21.771], [8.836, 6.598, 20.148], [1.152, 6.358, 14.052], [8.414, 2.657, 16.7], [9.576, 9.223, 15.475], [9.798, 3.342, 14.449], [2.554, 9.095, 13.328], [7.78, 7.244, 16.236], [5.352, 5.636, 14.792], [4.703, 0.174, 16.197], [6.242, 1.973, 17.783], [3.784, 8.279, 14.41], [0.391, 10.003, 15.593], [3.657, 4.175, 17.934], [1.242, 4.653, 13.424], [2.539, 4.225, 14.686], [4.811, 9.709, 14.827], [4.2, 6.81, 15.234], [2.638, 5.992, 15.057], [5.254, 7.346, 16.641], [6.872, 6.682, 18.616], [6.802, 4.469, 17.542], [6.57, 8.18, 16.371], [9.52, 7.583, 16.116]]}, "structure_after_r2SCAN": {"cell_angstrom": [10.5, 10.5, 29.0], "elements": "O Si Si Si O O O Si O O O Si Si O Si O Si Si Si O Si O O Si O O O Si Si O O O O O Si O O Si O O Si O O O O Si O O Si O O O O Si O Si O O O Si Si O O Si O O O O O O O O O O O O O O O Hf O O O Hf O O O Hf O O Hf O Hf O O O O Hf O O O Hf O O Hf O O Hf Hf Hf O O O Hf O Hf O O O O O Hf Hf Hf Hf O O O Hf Hf O O Hf O O O Hf Hf Hf O Hf O O O Al O O O Al O O O O O P O O Al Al Al O O O O P Al", "tags": "0011110000011011100100011010011000111010011111001101010011111000110111101221211111121212122121112112222112212112212122121212211112221222112122211111111111111111111111", "positions_angstrom": [[3.377, 3.662, 5.897], [4.443, 4.417, 6.881], [7.186, 6.657, 9.081], [10.398, 3.597, 13.044], [7.533, 9.778, 11.359], [1.452, 7.361, 12.663], [4.053, 10.207, 8.346], [3.452, 9.07, 7.343], [10.32, 10.194, 5.711], [0.429, 7.787, 6.994], [9.6, 4.135, 7.209], [4.334, 0.672, 12.048], [4.838, 0.434, 9.492], [0.727, 4.237, 5.254], [6.767, 2.982, 16.639], [9.3, 4.178, 11.996], [0.904, 8.289, 11.379], [1.226, 7.245, 8.343], [0.24, 4.218, 8.327], [10.298, 6.486, 15.039], [5.361, 7.169, 6.826], [0.87, 9.965, 8.166], [9.397, 2.346, 5.22], [8.705, 9.051, 10.49], [0.867, 1.232, 9.98], [4.699, 8.564, 6.439], [8.435, 1.752, 11.097], [9.644, 3.925, 5.622], [10.428, 0.563, 8.841], [1.914, 9.497, 11.702], [9.211, 10.213, 9.464], [4.219, 6.012, 6.758], [7.773, 5.666, 7.853], [6.551, 6.678, 5.834], [1.67, 2.08, 11.103], [4.182, 1.879, 9.637], [9.942, 3.616, 9.618], [0.819, 9.331, 6.666], [4.671, 4.247, 10.853], [2.749, 7.837, 8.181], [1.814, 3.294, 6.1], [8.258, 7.778, 9.572], [3.0, 1.561, 11.878], [4.0, 10.357, 13.396], [7.28, 3.748, 10.282], [5.407, 4.114, 14.091], [6.019, 4.172, 6.489], [0.948, 5.666, 8.439], [7.093, 0.81, 11.027], [6.441, 0.71, 9.512], [9.992, 1.498, 7.588], [9.827, 8.629, 11.578], [1.41, 1.772, 5.69], [3.769, 3.41, 9.83], [2.364, 9.515, 6.215], [7.235, 5.285, 6.344], [6.164, 3.119, 15.158], [2.232, 3.437, 10.357], [0.901, 7.683, 9.882], [8.772, 3.313, 10.719], [6.21, 4.621, 11.143], [4.112, 3.984, 8.406], [5.928, 7.349, 8.354], [10.37, 1.303, 6.006], [6.315, 4.286, 12.726], [0.612, 2.361, 12.284], [1.483, 3.366, 7.698], [5.872, 1.309, 12.058], [4.478, 10.103, 10.839], [6.592, 6.07, 10.496], [3.889, 3.529, 13.987], [8.346, 4.826, 5.227], [8.353, 3.924, 19.617], [3.229, 5.244, 21.918], [10.228, -0.007, 21.915], [8.48, 1.481, 20.061], [6.727, 7.771, 21.728], [5.045, 1.38, 20.038], [1.549, 3.789, 16.162], [3.109, 7.942, 19.563], [4.718, 6.621, 20.082], [1.431, 1.396, 20.142], [1.301, 9.473, 14.486], [10.229, 3.77, 23.304], [1.289, 9.16, 19.747], [8.477, 2.476, 23.675], [5.133, 9.208, 19.664], [1.478, 1.107, 22.198], [1.545, 3.842, 19.585], [4.977, 7.729, 23.683], [3.229, 3.769, 23.301], [9.862, 7.007, 17.769], [4.98, 1.106, 22.198], [3.122, 6.58, 18.01], [1.414, 6.584, 19.932], [0.1, 0.942, 15.341], [3.227, 2.518, 21.714], [10.232, 2.732, 16.249], [3.215, 1.43, 18.182], [1.482, 4.916, 23.735], [3.228, -0.009, 21.912], [8.478, 6.362, 22.215], [1.477, 2.476, 23.668], [5.188, 3.961, 19.761], [1.683, 5.051, 18.017], [8.478, 10.173, 23.732], [10.229, 5.246, 21.922], [6.842, 8.242, 19.681], [10.227, 9.026, 23.31], [1.613, 0.202, 18.482], [6.32, 8.784, 15.001], [4.978, 2.475, 23.67], [10.221, 2.521, 21.717], [8.423, 5.464, 18.357], [4.979, 4.915, 23.733], [10.181, 7.937, 19.636], [10.219, 7.773, 21.729], [8.476, 7.73, 23.69], [0.144, 1.618, 17.977], [6.727, 2.519, 21.715], [6.618, 9.049, 17.523], [8.478, 1.109, 22.2], [6.781, 2.588, 19.652], [4.98, 6.358, 22.211], [6.73, 3.768, 23.303], [8.594, 9.113, 19.589], [3.203, 9.408, 18.172], [0.834, 9.631, 16.927], [4.85, 0.113, 18.094], [3.228, 9.024, 23.307], [6.73, 5.244, 21.92], [1.479, 10.171, 23.729], [10.166, 2.718, 19.591], [4.977, 10.171, 23.73], [1.476, 7.73, 23.682], [8.48, 4.917, 23.736], [4.964, 5.524, 18.424], [3.399, 2.815, 19.603], [6.728, 9.024, 23.309], [10.164, 4.285, 17.877], [1.478, 6.359, 22.212], [6.729, -0.009, 21.915], [3.226, 7.769, 21.726], [8.713, 6.49, 20.095], [1.105, 6.308, 14.008], [8.32, 2.652, 16.678], [9.487, 9.156, 15.439], [9.708, 3.282, 14.419], [2.512, 9.065, 13.305], [7.714, 7.133, 16.228], [5.304, 5.605, 14.648], [4.644, 0.082, 16.17], [6.132, 1.904, 17.729], [3.724, 8.23, 14.373], [0.298, 9.95, 15.526], [3.48, 4.127, 17.962], [1.175, 4.599, 13.412], [2.459, 4.171, 14.699], [4.778, 9.634, 14.796], [4.147, 6.741, 15.156], [2.59, 5.941, 14.99], [5.182, 7.229, 16.586], [6.741, 6.583, 18.596], [6.645, 4.417, 17.468], [6.496, 8.066, 16.343], [9.449, 7.509, 16.071]]}, "run_times": ["melt and quench of 2 cells with the learned potential PET-MAD, 64 runs (166 atoms): 2,057 to 5,194 s each on 4 vCPUs (AMD EPYC, Intel Xeon).", "r²SCAN relaxation, 127 runs (166 atoms): 99 to 726 s each on 16 vCPUs (AMD EPYC, Intel Xeon).", "HSE06 single point, 4 runs (166 atoms): 439 to 823 s each on 16 vCPUs (AMD EPYC, Intel Xeon)."]}